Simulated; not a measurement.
{"formula": "ZnS", "space_group": "P6_3mc", "property": "surface energy and band edges", "of": {"face": "(1 0 -1 0)", "termination": "Zn3S3, with Zn4S4 at 1.10 Å beneath it as cut"}, "method": {"name": "r²SCAN on a slab, with HSE06 for the band edges that are marked so", "program": "dft", "known_error": "In our tests on ten faces, ionisation energies were on average 0.4 eV off in HSE06 and 0.8 in r²SCAN, and up to 1.1 and 1.7 too low (MgO), and seven faces' affinities 0.3 and 0.4 eV off on average, and up to 0.9 and 1.2; the surface energy is untested."}, "notes": ["The band edges are the crystal's own, and leave out the face's states in the gap.", "The cut breaks 10.1 Zn–S (2.33 to 2.34 Å) bonds per nm², for the two new faces together.", "The slab is bare and stoichiometric. A learned potential (PET-OMat) chose its cut and starting positions, from which r²SCAN relaxed it, with its middle held. A reconstruction may have been missed.", "The remaining notes are on the crystal's structure and ground state.", "The gap in r²SCAN is typically 20 to 30% too narrow, by our tests."], "caution": "Some of these results are doubtful; see the notes after them.", "values": {"surface_energy_J_per_m2": 0.82, "ionisation_energy_eV": 6.5, "electron_affinity_eV": 3.79, "ionisation_energy_hse06_eV": 6.96, "electron_affinity_hse06_eV": 3.57, "gap_at_face_eV": 0.95, "filled_surface_states_above_valence_top_eV": 1.77, "tensile_surface_stress_averaged_over_directions_N_per_m": -0.1, "outer_atoms_move_out_from_slab_middle_A": {"Zn": {"least": -0.9, "greatest": -0.38}, "S": 0.21}}, "measured": ["Measured on ZnS (phase not stated): electron affinity 3.9 eV (300 K).", "Measured on ZnS (zincblende, F-43m): electron affinity 3.9 eV.", "Measured on ZnS (cubic, F-43m): electron affinity 3.9 eV (298 K).", "Measured on ZnS (phase not stated): ionisation energy 7.5 eV (photothreshold).", "Measured on ZnS (phase not stated): ionisation energy 7.5 eV."], "structure": {"cell": {"a": 3.811, "c": 31.137}, "sites": [["Zn", "2a", 0, 0, 0], ["Zn", "2a", 0, 0, 0.2002], ["Zn", "2b", "1/3", "2/3", 0.1001], ["Zn", "2b", "1/3", "2/3", 0.4001], ["Zn", "2b", "1/3", "2/3", 0.8001], ["S", "2a", 0, 0, 0.0749], ["S", "2a", 0, 0, 0.2751], ["S", "2b", "1/3", "2/3", 0.1752], ["S", "2b", "1/3", "2/3", 0.475], ["S", "2b", "1/3", "2/3", 0.8751]], "relaxed_in": "r²SCAN", "starting_structure": "a measured one from the Crystallography Open Database", "slab": {"atoms": 120, "thickness_A": 19.8, "surface_cell": {"a": 3.81, "b": 31.14, "gamma": 90.0}}}, "ground_state": {"method": "r²SCAN", "program": "dft", "energy_above_hull_meV_per_atom": 0, "magnetic_order": "none"}, "notes_on_the_results": {"notes": ["Relaxing moves Zn atoms by up to 1.2 Å, so the values are of a face that has rearranged, and may no longer end as it was cut."]}, "run_times": {"this_property": ["The learned potential PET-OMat, first guess at the structure, which DFT may not use (20 atoms): 12 s on 4 vCPUs (AMD EPYC).", "The learned potential PET-OMat, screening and relaxations of candidate slabs, 6 runs: from 9 s (at most 128 atoms) to 3.4 min (at most 200 atoms, 6 faces) on 16 vCPUs (Intel Xeon), summing to 9.1 min.", "r²SCAN relaxation in a fixed cell, 8 runs (cell with vacuum): from 57 s (80 atoms, 5 k-points, 5 steps) to 6.8 min (280 atoms, 2 k-points, 6 steps) on 16 vCPUs (AMD EPYC), summing to 25 min.", "r²SCAN single point, 18 runs: from 12 s (20 atoms, 52 k-points) to 18 min (180 atoms, 18 k-points, cell with vacuum) on 16 vCPUs (AMD EPYC), summing to 66 min.", "r²SCAN single point, 3 runs (20 atoms): from 14 s (40 k-points) to 33 s (88 k-points) on 4 vCPUs (AMD EPYC), summing to 69 s.", "r²SCAN single point with band energies, 4 runs (cell with vacuum): from 4.6 min (120 atoms, 8 k-points, bands at 15 k-points) to 16 min (280 atoms, 2 k-points, bands at 9 k-points) on 16 vCPUs (AMD EPYC), summing to 43 min.", "r²SCAN single point with band energies (20 atoms, 36 k-points, bands at 1 k-point): 8 s on 4 vCPUs (AMD EPYC).", "HSE06 single point (20 atoms, 36 k-points): 25 s on 16 vCPUs (AMD EPYC).", "HSE06 single point, 2 runs (cell with vacuum): 31 min (80 atoms, 5 k-points) and 48 min (120 atoms, 2 k-points) on 32 vCPUs.", "HSE06 single point, out of memory, 2 runs (180 atoms, 2 k-points, cell with vacuum): 1.8 to 1.9 min each on 16 vCPUs (AMD EPYC).", "Together these used 82 vCPU-hours.", "These runs were for 6 cuts of its faces together."]}}